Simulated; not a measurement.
{"formula": "SrCuTeF", "space_group": "P4/nmm", "property": "point defect", "of": {"defect": "interstitial F"}, "method": {"name": "r²SCAN supercell at one k-point, searched from several starting structures in PBEsol, corrected for its size, and set against HSE06's band edges", "program": "VASP 6.6.1, with our DFT code for the band edges and the permittivity, and pydefect 0.10.1 for the correction", "known_error": "This sort of defect wasn't checked systematically, but donors' levels deeper than 0.1 eV were 0.4 eV from measured ones on average, and anion vacancies' 0.6 eV; formation energies were 0.5 eV off for Schottky and Frenkel pairs, nearly all in halides, and a like calculation of neutral oxygen vacancies was 0.8 eV off."}, "notes": ["Charges from +1 to −1 were calculated, in a supercell of 48 atoms whose images lie 9.5 Å apart. There, at one mean-value k-point, away from Γ, VASP relaxed eight defect structures with PBEsol, and then, with r²SCAN, the best at each charge that the defect held. A relaxation stops, often at its first step in the second functional, once it is predicted to gain under 4 meV more in the first or 8 meV in the second, and that gain is counted. One that runs out of steps may have up to 50 meV left. The size correction (after Kumagai and Oba) uses a static permittivity of 12.1 to 13.1 by axis.", "F₂ is taken as no richer than at 1000 K and 1 bar, and all else is at 0 K.", "Only its likeliest places were calculated, so a lower one may have been missed. Only the nearest neighbours are listed, so longer bonds may be left out. HSE06 often makes so wide a gap too narrow, by a few tenths of an eV or, in the widest, by over 2 eV, so levels may lie further from one edge or both than is given, and one just inside the true gap may be missed. The edges' error also passes into the formation energies of charged states, and of those with a shallow or localised carrier.", "The remaining notes are on the crystal's structure and ground state.", "r²SCAN puts Cu's and Ag's filled d levels too high, so such a compound's gap is typically 0.6 to 1.1 eV too narrow, and can close.", "With spin–orbit coupling a gap in r²SCAN is usually too narrow, so it needn't be nearer the real one than the gap without."], "structure": {"origin_choice": 2, "cell": {"a": 4.24, "c": 9.206}, "sites": [["Sr", "2c", 0.25, 0.25, 0.3542], ["Cu", "2a", 0.75, 0.25, 0], ["Te", "2c", 0.25, 0.25, 0.8262], ["F", "2b", 0.75, 0.25, 0.5]], "relaxed_in": "r²SCAN", "starting_structure": "a calculated one from the Materials Project"}, "values": {"host_band_gap_eV": 2.54, "stable_charges": [0, -1], "transition_levels": [{"charges": "0/-1", "above_valence_band_eV": 0.08, "below_conduction_band_eV": 2.46, "kind": "shallow acceptor"}], "formation_energy_with_fermi_level_at_valence_band_top_eV": {"0": 2.81, "-1": 2.9}, "formation_energy_with_fermi_level_in_mid_gap_eV": 1.62, "growth_for_these_energies": {"favours_the_defect": "most", "chemical_potentials_from_elements_at_0_K_eV": {"F": -4.43}, "in_equilibrium_with": ["the phases into which the crystal would decompose, in its place", "elemental Cu", "solid Cu₇Te₄ from OQMD", "solid SrF₂ from the Materials Project", "solid SrTe from the Materials Project"]}}, "ground_state": {"method": "r²SCAN", "program": "our DFT code", "energy_above_hull_meV_per_atom": 11, "magnetic_order": "none"}, "notes_on_the_results": {"notes": ["Aligned by the mean electrostatic potential, HSE06's valence-band top lies 0.51 eV below r²SCAN's, and its conduction-band bottom 0.20 eV above r²SCAN's, whose gap is 1.84 eV with the supercell's settings. These values leave out spin–orbit coupling, which narrows the ground state's gap by 0.15 eV. Unless it is said below, a deep level stays put while those edges move, so its depth changes by that edge's shift.", "The level (0/−1) is shallow: no deeper state of its hole was found by a search that began in PBEsol, and a hydrogen-like model with a calculated band mass of 0.93 free-electron masses binds it by roughly 0.082 eV.", "At a charge of −1, it has 2 Sr at 2.28 Å, 1 Cu at 2.52 Å, 1 F at 2.58 Å and 1 Te at 2.77 Å, and 2 Cu atoms have moved 0.6 to 0.8 Å off their sites.", "These energies put the crystal 11 meV per atom above its competing phases of other formulas, which is within the functional's error, so it is taken as level with them, which narrows the chemical potentials' range or fixes them. From its element at 0 K, whatever else that would form, it costs 4.43 eV less."]}, "run_times": {"this_property": ["Our DFT code, r²SCAN single point (8 atoms, 64 k-points): 6 s on 4 vCPUs (AMD EPYC).", "Our DFT code, HSE06 single point (8 atoms, 64 k-points): 17 s on 16 vCPUs (AMD EPYC).", "Our DFT code, r²SCAN single point with band energies (8 atoms, 128 k-points, bands at 4 k-points): 9 s on 4 vCPUs (AMD EPYC).", "Our DFT code, r²SCAN DFPT Γ-point phonons, permittivity and Born charges with their ground state (8 atoms, 100 k-points, further k-points of its own for the field's response): 28 s on 16 vCPUs (AMD EPYC).", "pydefect, finite-size charge corrections, 8 runs: 2 to 3 s each on 4 vCPUs (AMD EPYC), summing to 22 s.", "Its runs, timed or not, include those on the perfect crystal, and any on an element, but not those behind its hull of competing phases."]}}